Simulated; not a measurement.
{"formula": "As2O5", "space_group": "P4_12_12", "property": "elastic stiffness", "method": {"name": "r²SCAN, from the stresses under small strains with the atoms relaxed, at 0 K", "program": "dft", "known_error": "In our tests of r²SCAN on semiconductors and insulators without moments, the bulk modulus was typically 6% from the measured one (167 crystals), and the shear modulus 4%, mostly too high (57)."}, "notes": ["The remaining notes are on the crystal's structure and ground state.", "A measured crystal that otherwise matches it is reported with a distortion to a lower symmetry, which the calculated one lacks.", "The gap in r²SCAN is typically 20 to 30% too narrow, by our tests."], "caution": "Some of these results are doubtful; see the notes after them.", "values": {"bulk_modulus_GPa": null, "shear_modulus_GPa": null, "young_modulus_GPa": null, "poisson_ratio": null, "elastically_stable": null, "elastic_constants_GPa": null, "density_g_per_cm3": 4.44}, "measured": ["Measured on As2O5 (amorphous): density 4.32 g/cm³ (298 K).", "Measured on As2O5 (phase not stated): density 4.32 g/cm³ (amorphous powder)."], "structure": {"cell": {"a": 8.609, "c": 4.634}, "sites": [["As", "4a", 0.0978, 0.0978, 0], ["As", "4a", 0.7159, 0.7159, 0], ["O", "4a", 0.4444, 0.4444, 0], ["O", "8b", 0.0244, 0.7552, 0.6742], ["O", "8b", 0.1554, 0.264, 0.7692]], "relaxed_in": "r²SCAN", "starting_structure": "a measured one from the Crystallography Open Database"}, "ground_state": {"method": "r²SCAN", "program": "dft", "energy_above_hull_meV_per_atom": 0, "magnetic_order": "none"}, "notes_on_the_results": {"notes": ["A strain of about 1% moves atoms by up to 0.18 Å, too far for the stresses to be taken as linear in it, so there are no reliable elastic constants. The crystal is very soft along that motion, or unstable. Atoms of the site O3, counting that element's sites in the structure's order, move furthest, one of them roughly along [01−2], under the strain ε₂ = −1%, ε₅ = +1.5% (x along a and y in the plane of a and b).", "A linear fit to the stresses all the same gives, in GPa, C₁₁ = 103, C₁₂ = 115, C₁₃ = 77.0, C₃₃ = 218, C₄₄ = 70.5, C₆₆ = 87.1 (atoms relaxed under strains of about 1%, x along a and y in the plane of a and b). By those the crystal would be mechanically unstable. These numbers may be far off, and don't count as results."]}, "run_times": {"this_property": ["r²SCAN relaxation in a fixed cell for the elastic constants, 4 runs (28 atoms, 72 k-points): from 30 s (4 steps) to 58 s (8 steps) on 16 vCPUs (AMD EPYC), summing to 2.7 min."]}}